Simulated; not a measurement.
{"formula": "Zn3Fe9(PO4)8", "space_group": "P-1", "property": "Bader charges", "method": {"name": "r²SCAN+U (U = 2.5 eV on Fe), with Bader's analysis of the density", "program": "our DFT code", "known_error": "In our tests on over 100 crystals, our DFT code's and VASP's mean charges of an element differed by 0.01 e in the median, and by about 0.3 e at most, in perchlorates, where our DFT code's match a calculation with all the electrons."}, "notes": ["A Bader charge is not an oxidation state: in a salt it's usually smaller, and in an alloy it also counts how the atoms share the space.", "Our own script averages the atoms' charges, and gives any maximum of the density on a bond between two like atoms of a non-metal or metalloid to those atoms.", "The remaining notes are on the crystal's structure and ground state.", "In our tests on oxides, the gap in r²SCAN with a U missed measured ones by 0.5 eV on average, and was about as often too wide as too narrow.", "r²SCAN+U can choose the wrong magnetic order, or give one to a crystal that really has none."], "caution": "The crystal's structure or ground state is in some doubt; see the notes after the results.", "structure": {"cell": {"a": 6.041, "b": 9.523, "c": 10.443, "alpha": 89.88, "beta": 89.14, "gamma": 89.81}, "sites": [["Zn", "1a", 0, 0, 0], ["Zn", "2i", -0.0006, 0.7499, 0.5003], ["Fe", "1c", 0, 0.5, 0], ["Fe", "2i", 0.2616, 0.2599, 0.7818], ["Fe", "2i", 0.265, 0.491, 0.2822], ["Fe", "2i", 0.2648, 0.9895, 0.283], ["Fe", "2i", 0.2654, 0.7607, 0.7817], ["P", "2i", 0.2372, 0.0352, 0.5987], ["P", "2i", 0.2367, 0.2134, 0.0994], ["P", "2i", 0.2372, 0.5353, 0.599], ["P", "2i", 0.2412, 0.7172, 0.0998], ["O", "2i", 0.0265, 0.6094, 0.6607], ["O", "2i", 0.0267, 0.1097, 0.6599], ["O", "2i", 0.0269, 0.1397, 0.1615], ["O", "2i", 0.0325, 0.6436, 0.1629], ["O", "2i", 0.2189, 0.3739, 0.1024], ["O", "2i", 0.2235, 0.8774, 0.1033], ["O", "2i", 0.2209, 0.3751, 0.6021], ["O", "2i", 0.2207, 0.8749, 0.602], ["O", "2i", 0.2463, 0.0949, 0.4616], ["O", "2i", 0.2458, 0.595, 0.4619], ["O", "2i", 0.2443, 0.1548, 0.9622], ["O", "2i", 0.2484, 0.6594, 0.9626], ["O", "2i", 0.4278, 0.5891, 0.6814], ["O", "2i", 0.4273, 0.0889, 0.6813], ["O", "2i", 0.428, 0.1601, 0.1817], ["O", "2i", 0.4326, 0.6615, 0.1811]], "relaxed_in": "r²SCAN+U (U = 2.5 eV on Fe)", "starting_structure": "a calculated one from the Materials Project"}, "values": {"mean_charges_e": {"Zn": 1.42, "Fe": 1.54, "P": 3.86, "O": -1.53}, "mean_basin_volumes_Å3": {"Zn": 9.4, "Fe": 10.3, "P": 2.8, "O": 14.3}}, "ground_state": {"method": "r²SCAN+U", "program": "our DFT code", "energy_above_hull_meV_per_atom": 6, "magnetic_order": "ferrimagnetic", "kind_of_order_is_decided_in_this_method": false}, "notes_on_the_results": {"notes": ["The remaining notes are on the crystal's structure and ground state.", "The magnetic order is undecided, since most of the net moment is that of Fe spins, alone or in chains or layers, on which the other spins' couplings largely cancel, and no order was obtained that differs only in that these alternate."]}, "run_times": {"this_property": ["Our DFT code, r²SCAN+U single point with Bader charges (52 atoms, 64 k-points, spin-polarised): 8.8 min on 16 vCPUs (AMD EPYC)."]}}